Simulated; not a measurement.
{"material": "amorphous SiO₂/largely crystalline HfO₂ with an oxide layer of 50% Gd and 50% La", "family": "dipole layers between amorphous silica and largely crystalline hafnia", "design": {"dopant": "La", "codopant": "Gd", "share": 50}, "added_cations_1e14_per_cm2": {"Gd": 3.63, "La": 3.63}, "method": "Learned potentials made this structure. NEP89 quenched the two films, and PET-MAD relaxed them, and then, with every mass set to 25 u, melted the middle of the stack at 5000 K, held it at 3200 K for 4.5 ps, cooled it to 1400 K in 9 ps and then to 100 K, and relaxed it. r²SCAN in VASP at 420 eV (PAW, Γ point, dipole correction) then relaxed it for up to 12 steps, towards 0.12 eV/Å. Atoms tagged 0 stayed where the potentials put them, and those tagged 2 moved as one body. A threshold shift is the vacuum step of a blank, which is the same stack with a layer of HfO₂, less this stack's. The learned potential is poor for open 4f shells, so it melted Y in place of Gd, and only the DFT relaxation tells the two apart. There Gd is trivalent, with its 4f electrons held in the core, so their levels are left out of the gap. Our DFT code has no PAW file of Eu, Gd or Yb with 4f in the core, so VASP calculated these cells. The undoped ones are our DFT code's.", "check_against_measurements": "This method missed its check: for six elements, differences between mean shifts were 0.32 V off, where 0.25 was allowed and predicting no change gives 0.44. That supports a large change's direction, and not its size. The other quantities are unchecked. Measured with Gd alone, in other stacks: about −0.35 V from a cap of unknown dose, though +0.11 V without the gate's silicon overlayer (Caraveo-Frescas et al., Applied Physics Letters, 2012).", "limits": "There is no silicon channel, gate metal or fixed charge, and the layer was put at the interface by hand. The potentials have no explicit long-range electrostatics. PET-MAD's energies favour large dipoles more than r²SCAN's do, so it probably exaggerates differences between layers. The slab's free faces can set its gap. The melt's height is fixed by an assumed volume for each oxide, which the added thickness mostly repeats.", "note": "This is one small glass. Its step scatters from glass to glass by 0.6 to 1.2 V, depending on the layer, so only the mean of many is a prediction. A state's shares are of its weight inside VASP's PAW spheres, and another division would give other shares.", "zero_of_the_shifts": "The blank only adds HfO₂ to HfO₂, which should shift nothing, yet its vacuum step lies 0.26 ± 0.05 V from that of the stack with no layer, for an unknown cause. So the zero of these shifts is unsure by about that much, and those from the blank were mostly more negative than the measured ones.", "threshold_shift_of_all_cells_V": {"mean": -0.617, "standard_error": 0.077, "cells": 128, "mean_from_the_stack_with_no_layer": -0.352}, "r2SCAN": {"vacuum_step_hafnia_less_silica_eV": -0.198, "slab_gap_eV": 4.081, "highest_filled_state_shares": {"Si": 0.0, "O": 0.91, "Hf": 0.03, "La": 0.03, "Gd": 0.02}, "lowest_empty_state_shares": {"Si": 0.15, "O": 0.31, "Hf": 0.05, "La": 0.16, "Gd": 0.34}, "threshold_shift_V": -1.05, "largest_force_left_eV_per_angstrom": 0.151, "dopants": {"Gd": {"effective_coordination_number": 5.06, "oxygen_bond_angstrom": 2.256, "share_of_its_oxygens_on_Si": 0.53, "share_of_its_oxygens_on_Hf": 0.47}, "La": {"effective_coordination_number": 5.63, "oxygen_bond_angstrom": 2.433, "share_of_its_oxygens_on_Si": 0.39, "share_of_its_oxygens_on_Hf": 0.65}}, "Si_O_Si_bridges": 41, "oxygens_on_one_Si": 14, "O_O_bonds": 0}, "structure_from_the_learned_potentials": {"cell_angstrom": [10.5, 10.5, 29.0], "elements": "Si O O O O O O Si O Si O O Si O Si Si O O O O O O O Si O Si Si Si O Si O O Si O Si O O O Si Si O O O O O O Si Si O O O O O O Si Si O O O O O Si Si O O O O Si O Si O Si Hf O O Hf O O Hf Hf Hf O O Hf O O Hf O O O O O O Hf Hf O O Hf O O O O O O O O Hf O O Hf O O Hf Hf O O Hf O O O O O O Hf O Hf O O O Hf O O O Hf Hf Hf Hf O O O O O Hf Hf O La Gd O O O La Gd O O Gd O La O La O O O Gd O", "tags": "11101010101011101001100101010110001111101001011000011100110100110100000121111222111222112121221211121112111222122122121122212111121221212121222211111111111111111111", "positions_angstrom": [[6.722, 3.224, 13.404], [2.608, 7.43, 12.245], [0.37, 6.445, 13.528], [4.388, 4.452, 5.956], [4.248, 5.636, 13.116], [7.135, 4.186, 5.889], [6.997, 2.062, 14.493], [8.097, 5.47, 6.265], [4.544, 4.171, 15.351], [2.338, 1.19, 5.701], [5.225, 7.925, 12.756], [5.652, 2.505, 7.334], [5.662, 7.471, 9.578], [7.044, 6.596, 9.726], [1.21, 7.715, 13.105], [0.326, 8.301, 8.326], [0.557, 0.296, 10.64], [5.387, 7.601, 7.934], [7.51, 8.94, 6.867], [4.702, 10.356, 12.304], [1.053, 4.649, 15.942], [2.685, 3.723, 7.669], [7.8, 0.941, 7.458], [0.199, 1.857, 10.414], [9.202, 10.196, 5.312], [7.643, 2.505, 10.477], [0.176, 9.542, 5.643], [1.518, 6.029, 16.607], [9.549, 5.746, 5.564], [1.455, 2.531, 13.082], [0.39, 8.659, 12.014], [5.148, 8.707, 5.672], [6.307, 1.23, 8.105], [0.181, 9.492, 7.258], [4.115, 6.908, 12.107], [4.244, 5.595, 18.309], [9.712, 8.593, 9.525], [4.522, 6.708, 10.521], [7.334, 5.21, 8.964], [5.132, 10.328, 5.928], [7.262, 4.654, 13.795], [1.743, 5.409, 5.728], [5.978, 4.854, 8.17], [9.074, 1.832, 10.379], [0.517, 6.892, 7.536], [3.324, 1.954, 9.562], [3.973, 4.219, 13.831], [0.481, 6.482, 5.962], [0.49, 7.967, 5.176], [2.345, 2.781, 5.243], [3.814, 0.568, 5.383], [5.876, 8.893, 10.358], [1.557, 8.612, 9.413], [7.134, 2.45, 11.998], [2.765, 4.144, 6.098], [6.256, 7.944, 6.604], [6.458, 1.6, 9.702], [9.311, 0.542, 16.343], [8.501, 5.274, 7.84], [0.752, 2.776, 11.633], [6.557, 0.323, 5.266], [7.849, 10.387, 6.196], [5.872, 9.247, 11.988], [1.777, 8.914, 18.161], [1.267, 0.123, 5.071], [0.784, 2.513, 9.083], [5.297, 0.058, 7.554], [2.272, 2.344, 8.414], [1.971, 1.234, 7.284], [5.749, 4.013, 6.78], [7.004, 6.656, 5.985], [0.44, 9.178, 10.505], [10.017, 2.149, 23.494], [4.582, 3.836, 20.17], [9.871, 3.923, 20.022], [0.298, 5.719, 19.868], [1.602, 0.291, 15.948], [3.62, 3.898, 23.92], [2.177, 7.396, 22.398], [4.768, 5.646, 23.486], [8.398, 3.91, 18.414], [4.448, 0.667, 15.794], [1.89, 7.382, 20.273], [10.016, 5.648, 23.502], [6.017, 5.647, 21.902], [6.059, 0.396, 23.868], [0.511, 2.138, 19.83], [1.886, 3.898, 20.301], [8.868, 7.399, 23.929], [4.709, 0.359, 19.74], [8.871, 0.405, 23.928], [9.334, 5.709, 18.361], [8.869, 3.897, 23.924], [4.766, 9.144, 23.492], [0.564, 9.167, 19.789], [0.767, 9.142, 21.917], [2.585, 1.364, 12.834], [8.392, 7.532, 18.34], [7.174, 9.284, 18.276], [0.81, 3.9, 23.867], [4.518, 8.743, 18.009], [1.709, 2.459, 18.133], [9.604, 2.2, 18.319], [3.295, 9.145, 22.104], [7.654, 7.04, 16.481], [0.276, 2.15, 14.098], [0.266, 9.238, 16.12], [8.547, 2.149, 22.105], [0.811, 0.398, 23.867], [7.433, 7.398, 22.395], [7.032, 2.004, 18.069], [3.619, 7.396, 23.919], [10.018, 9.148, 23.504], [5.745, 5.54, 19.816], [8.546, 9.15, 22.118], [3.291, 5.647, 22.103], [8.498, 0.4, 18.358], [0.774, 2.147, 21.911], [7.153, 3.852, 20.217], [1.853, 0.428, 20.199], [0.765, 5.651, 21.915], [3.298, 2.145, 22.11], [6.06, 3.903, 23.867], [5.802, 2.077, 19.79], [3.62, 0.394, 23.923], [5.756, 9.119, 19.716], [9.864, 0.331, 19.878], [5.023, 3.188, 13.03], [8.868, 3.826, 16.413], [7.434, 0.399, 22.4], [9.844, 7.521, 19.992], [8.545, 5.65, 22.114], [6.059, 7.393, 23.863], [3.167, 7.392, 18.637], [7.43, 3.9, 22.395], [3.134, 3.906, 18.748], [4.766, 2.146, 23.499], [7.205, 0.49, 20.238], [6.02, 2.153, 21.916], [7.151, 7.255, 19.996], [0.81, 7.399, 23.876], [6.02, 9.142, 21.91], [2.182, 3.896, 22.394], [2.183, 0.395, 22.396], [7.681, 4.027, 9.998], [8.751, 0.333, 13.874], [5.699, 2.309, 16.261], [9.705, 9.103, 17.989], [4.421, 2.479, 18.078], [1.664, 5.64, 18.277], [9.25, 5.767, 15.037], [0.172, 2.482, 16.328], [2.452, 3.767, 13.527], [6.657, 5.081, 18.008], [4.316, 1.704, 11.384], [2.969, 6.764, 16.451], [3.174, 0.355, 17.885], [4.629, 7.356, 20.102], [5.509, 6.259, 16.29], [9.509, 8.968, 14.682], [0.338, 7.136, 16.415], [1.699, 8.682, 14.345], [3.148, 10.331, 14.299], [7.267, 9.73, 12.548]]}, "structure_after_r2SCAN": {"cell_angstrom": [10.5, 10.5, 29.0], "elements": "Si O O O O O O Si O Si O O Si O Si Si O O O O O O O Si O Si Si Si O Si O O Si O Si O O O Si Si O O O O O O Si Si O O O O O O Si Si O O O O O Si Si O O O O Si O Si O Si Hf O O Hf O O Hf Hf Hf O O Hf O O Hf O O O O O O Hf Hf O O Hf O O O O O O O O Hf O O Hf O O Hf Hf O O Hf O O O O O O Hf O Hf O O O Hf O O O Hf Hf Hf Hf O O O O O Hf Hf O La Gd O O O La Gd O O Gd O La O La O O O Gd O", "tags": "11101010101011101001100101010110001111101001011000011100110100110100000121111222111222112121221211121112111222122122121122212111121221212121222211111111111111111111", "positions_angstrom": [[6.721, 2.958, 13.391], [2.563, 7.151, 12.124], [0.29, 6.147, 13.288], [4.388, 4.452, 5.956], [4.209, 5.316, 12.958], [7.135, 4.186, 5.889], [6.981, 1.7, 14.36], [8.097, 5.47, 6.265], [4.462, 3.793, 15.222], [2.338, 1.19, 5.701], [5.174, 7.627, 12.7], [5.652, 2.505, 7.334], [5.626, 7.374, 9.558], [7.05, 6.572, 9.727], [1.176, 7.422, 13.009], [0.326, 8.301, 8.326], [0.509, 0.222, 10.594], [5.387, 7.601, 7.934], [7.51, 8.94, 6.867], [4.707, 10.1, 12.371], [1.081, 4.248, 15.732], [2.685, 3.723, 7.669], [7.8, 0.941, 7.458], [0.149, 1.774, 10.324], [9.202, 10.196, 5.312], [7.668, 2.461, 10.434], [0.176, 9.542, 5.643], [1.565, 5.59, 16.46], [9.549, 5.746, 5.564], [1.421, 2.218, 12.947], [0.455, 8.561, 12.006], [5.148, 8.707, 5.672], [6.307, 1.23, 8.105], [0.181, 9.492, 7.258], [4.07, 6.63, 12.01], [4.277, 5.13, 18.17], [9.718, 8.533, 9.529], [4.504, 6.51, 10.42], [7.342, 5.189, 8.971], [5.132, 10.328, 5.928], [7.097, 4.39, 13.977], [1.743, 5.409, 5.728], [5.978, 4.854, 8.17], [9.048, 1.753, 10.144], [0.517, 6.892, 7.536], [3.332, 1.922, 9.522], [3.954, 3.903, 13.693], [0.481, 6.482, 5.962], [0.49, 7.967, 5.176], [2.345, 2.781, 5.243], [3.814, 0.568, 5.383], [5.772, 8.78, 10.364], [1.571, 8.597, 9.392], [7.35, 2.399, 11.987], [2.765, 4.144, 6.098], [6.256, 7.944, 6.604], [6.443, 1.573, 9.704], [9.33, 0.083, 16.219], [8.501, 5.274, 7.84], [0.661, 2.65, 11.579], [6.557, 0.323, 5.266], [7.849, 10.387, 6.196], [5.835, 8.98, 12.016], [1.828, 8.447, 17.98], [1.267, 0.123, 5.071], [0.779, 2.492, 9.045], [5.297, 0.058, 7.554], [2.272, 2.344, 8.414], [1.971, 1.234, 7.284], [5.749, 4.013, 6.78], [7.004, 6.656, 5.985], [0.451, 9.106, 10.51], [10.074, 1.668, 23.305], [4.631, 3.386, 20.04], [9.932, 3.447, 19.849], [0.343, 5.242, 19.705], [1.588, -0.1, 15.862], [3.676, 3.417, 23.732], [2.234, 6.916, 22.21], [4.824, 5.166, 23.298], [8.448, 3.433, 18.256], [4.46, 0.325, 15.659], [1.955, 6.91, 20.088], [10.072, 5.168, 23.314], [6.074, 5.166, 21.713], [6.116, -0.085, 23.679], [0.558, 1.674, 19.67], [1.926, 3.443, 20.144], [8.924, 6.919, 23.74], [4.796, -0.127, 19.584], [8.928, -0.076, 23.74], [9.348, 5.243, 18.239], [8.925, 3.416, 23.735], [4.823, 8.663, 23.304], [0.634, 8.704, 19.625], [0.824, 8.661, 21.728], [2.523, 1.04, 12.649], [8.481, 7.093, 18.23], [7.25, 8.81, 18.158], [0.867, 3.419, 23.678], [4.582, 8.281, 17.85], [1.767, 2.022, 18.002], [9.645, 1.719, 18.186], [3.352, 8.664, 21.916], [7.716, 6.587, 16.397], [0.275, 1.742, 13.957], [0.313, 8.8, 16.033], [8.603, 1.669, 21.916], [0.868, -0.082, 23.678], [7.489, 6.918, 22.206], [7.086, 1.527, 17.937], [3.676, 6.916, 23.731], [10.075, 8.667, 23.315], [5.795, 5.048, 19.639], [8.602, 8.67, 21.929], [3.348, 5.166, 21.915], [8.542, -0.06, 18.258], [0.83, 1.667, 21.723], [7.206, 3.386, 20.045], [1.913, -0.054, 20.014], [0.822, 5.171, 21.726], [3.355, 1.665, 21.922], [6.117, 3.423, 23.678], [5.852, 1.605, 19.644], [3.676, -0.086, 23.734], [5.802, 8.626, 19.546], [9.932, -0.136, 19.744], [5.058, 2.91, 12.894], [8.927, 3.378, 16.28], [7.49, -0.081, 22.212], [9.918, 7.06, 19.83], [8.601, 5.169, 21.925], [6.116, 6.912, 23.674], [3.231, 6.931, 18.465], [7.487, 3.419, 22.206], [3.188, 3.454, 18.629], [4.823, 1.666, 23.311], [7.281, 0.042, 20.072], [6.077, 1.672, 21.728], [7.204, 6.753, 19.813], [0.866, 6.918, 23.688], [6.077, 8.662, 21.721], [2.238, 3.416, 22.206], [2.239, -0.085, 22.207], [7.666, 3.989, 9.98], [8.757, -0.08, 13.893], [5.735, 1.983, 16.186], [9.766, 8.673, 17.872], [4.457, 2.008, 18.005], [1.698, 5.158, 18.109], [9.294, 5.391, 14.942], [0.258, 2.051, 16.202], [2.451, 3.427, 13.371], [6.64, 4.469, 17.795], [4.311, 1.413, 11.316], [3.017, 6.317, 16.306], [3.234, -0.097, 17.762], [4.689, 6.879, 19.925], [5.596, 5.797, 16.11], [9.554, 8.496, 14.601], [0.375, 6.7, 16.312], [1.718, 8.259, 14.314], [3.11, 9.999, 14.195], [7.263, 9.371, 12.545]]}, "run_times": ["melt and quench of 2 cells with the learned potential PET-MAD, 64 runs (164 atoms): 2,233 to 5,214 s each on 4 vCPUs (AMD EPYC, Intel Xeon).", "r²SCAN relaxation in VASP, 128 runs (164 atoms): 1,324 to 6,794 s each on 16 vCPUs (AMD EPYC, Intel Xeon).", "HSE06 single point in VASP, 4 runs (164 atoms): 1,535 to 2,508 s each on 16 vCPUs (AMD EPYC)."]}